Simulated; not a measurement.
{"formula": "ZnS", "space_group": "F-43m", "property": "the optical frequencies, with the atoms that move in each", "method": {"name": "lattice dynamics at Γ, starting from the crystal as relaxed in RPBE", "program": "our DFT code", "run_in": "RPBE", "as_run": ["Our DFT code calculated the vibrations at Γ by perturbation theory in RPBE, for the relaxed crystal."], "in_general": "The harmonic frequencies at the zone centre of the primitive cell are calculated in the ground state's own method and magnetic order, for a metal or an insulator. They leave out the longitudinal shift, anharmonicity and the rest of the zone, so they can't show that a crystal is stable. Against 15 or more crystals' measurements, r²SCAN's and HSE06's highest frequency was typically 2 or 3% off, more if soft. Our DFT code gives the force constants, or VASP the forces on displaced atoms, from which our own scripts take them. The scripts impose the crystal's symmetry and the acoustic sum rule, and find the modes."}, "notes": ["Our DFT code calculated the vibrations at Γ by perturbation theory in RPBE, for the relaxed crystal."], "structure": {"cell": {"a": 5.511}, "sites": [["Zn", "4a", 0, 0, 0], ["S", "4c", 0.25, 0.25, 0.25]], "relaxed_in": "RPBE", "starting_structure": "a measured one from the Crystallography Open Database"}, "values": {"lowest_optical_vibration_at_Γ_in_cm⁻¹": 246, "highest_vibration_at_Γ_without_the_longitudinal_shift_in_cm⁻¹": 246}, "notes_on_the_results": {"notes": ["Optical vibrations at Γ in cm⁻¹: 246 (×3). Its kinetic energy is 67% S and 33% Zn. In a polar crystal these are the transverse frequencies.", "Each element's frequency in cm⁻¹, if one of its atoms moved in every primitive cell, all in step, with the other atoms held, as a root mean square over sites and directions: Zn 141 and S 201. That leaves out the forces between an atom and its own copies, the nearest 3.9 Å away, so an atom that moved alone could be far faster. The root mean square of all the frequencies at Γ, with the three acoustic ones as zero, is 174 cm⁻¹."]}, "run_times": {"this_calculation": ["Our DFT code, RPBE DFPT Γ-point phonons with their ground state (2 atoms, 7×7×7 k-mesh): 7 s on 4 vCPUs (Intel Xeon)."]}}